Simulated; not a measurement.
{"film": "amorphous In–Ga oxide (In:Ga = 3:1)", "defect": "an oxygen vacancy", "method": "Plane-wave PAW DFT in VASP 6.6.1, with the potentials In_d, Ga_d_GW, Zn, O and H, at 450 eV, in a periodic amorphous cell of about 72 metal atoms, made self-consistent at the one k-point (¼, ¼, ¼). Each run begins with a rough one in PBEsol, which in a charged cell gives a BRMIX warning, as it starts from neutral atoms. Every run is a single point at a structure that r²SCAN relaxed in our DFT code, in a cell that a learned potential had quenched. A defect's structure is a minimum from a search about one site. It needn't be the lowest there, nor its charge the stable one. The cell has one defect for about 100 O, and a uniform background cancels any charge. Its O are matched to the perfect film's by the least movement, which also names any vacant site, and a distance from the defect is from the nearest of that site and its H. r²SCAN and LAK are meta-GGAs, and HSE06 is a screened hybrid. A hyperfine coupling, as ESR or ENDOR sees it, is between the cell's one unpaired electron and a nucleus, with the atoms at rest, scalar relativity and no spin–orbit coupling. It has an isotropic (Fermi contact) part and a dipolar one, and its principal values include both. The core's polarisation is included for O, and left out for the metals. The nuclear g-factors are 5.586 for ¹H, −0.758 for ¹⁷O, 1.231 for ¹¹⁵In, 1.344 for ⁶⁹Ga and 0.350 for ⁶⁷Zn, from PySCF's table. An atom's spin is that within its own sphere, so the atoms' spins add up to less than one, and H's small sphere holds only about 37% of a neutral H atom's. The spread is the share of the atoms over which the spin lies, by the participation ratio of their spins' sizes. The pattern's standard deviation is that in field of all the ESR lines together, resolved splittings included, from the couplings of all the cell's In, Ga and H, taken as those isotopes, over all directions, at a g of 2 and in a much greater field. It isn't one line's width, and where one nucleus gives most of it, ESR may see separate lines. In, Ga and Zn count as bonded to O within 2.65, 2.35 and 2.5 Å, and to H within 2.45, 2.2 and 2.25, and H to O within 1.3.", "film's_making": "The film is modelled by 8 cubic, periodic and stoichiometric cells of 180 atoms, with no surface and no hydrogen of their own. A learned potential cooled each from a melt, at 10 K/ps from 1,900 to 700 K, at no pressure. r²SCAN relaxed the cells to zero pressure, though a cube keeps a shear stress of about 1 GPa, and aged them: it put a vacancy (neutral, and +2) or a proton at each O, or a hydride beside each metal atom, relaxed, undid that and relaxed again, and kept any form that was over 0.04 eV lower with no O–O or metal–metal bond. A wider search can still find lower ones. A sputtered or ALD film isn't made so, and its structure may differ.", "known_errors": "Such a form is almost never the stable one, and many sites have none. Of about 2,100, 99% lay over the mean of the two neighbouring charges in HSE06, and a neutral H atom by 1.7 to 3.2 eV. In eight small radicals in r²SCAN, each element's largest principal values were on average within 3% of those of PySCF with all electrons. In another, whose spin lies in a p orbital of O, r²SCAN's isotropic part there was 50% too large, and HSE06's 4%. At a Zn with spin in its d shell, the core's term that is left out can exceed the isotropic coupling. In six defects' cells in r²SCAN, four k-points moved the largest isotropic coupling by at most 3%, though in three the gap closed, so a larger cell, which wasn't tried, might not hold the electron so. LAK's and HSE06's values are at r²SCAN's structure, and would differ at their own. No second code has repeated a film.", "lab_check": "Against the largest principal values at ten nuclei, of interstitial Zn in ZnSe, H in CaF₂, muonium in MgO and the radicals ZnH, GaO and InO, HSE06's median miss was 5%, with eight within 30%, which passes our bars of 15% and three quarters. r²SCAN's was 5%, and LAK's 6%. But the only Ga and In among them, in GaO and InO, were 46 and 68% too small in HSE06, 30 and 44% in r²SCAN, and 10 and 12% in LAK. We found no measured coupling of a vacancy, or in a film.", "series": "Hyperfine couplings: oxygen vacancies in amorphous In–Ga oxide (In:Ga = 3:1)", "cell": {"name": "cell 2, site 76", "atoms_with_no_defect": "In54 Ga18 O108", "side_Å": 13.36, "film's_density_g/cm³": 6.51}, "charge": "+1", "metals_about_the_vacant_site_in_the_perfect_film": "InGa2", "electrons": "one more than O²⁻, OH⁻, H⁻ and H₂ need", "spin's_spread": {"r²SCAN": 0.046, "LAK": 0.045, "HSE06": 0.042}, "atom_with_the_most_spin_in_its_sphere": {"r²SCAN": "Ga 56", "LAK": "Ga 56", "HSE06": "Ga 56"}, "nuclei,_which_are_any_H_and_the_atoms_with_the_most_spin_or_contact_density": [{"nucleus": "⁶⁹Ga of atom 56", "neighbours": "O at 1.80, 1.87 and 1.87 Å; nearest metal In at 3.04 Å", "from_the_defect_Å": 1.69, "in_the_perfect_film": "O at 1.81, 1.81, 1.87 and 1.88 Å; nearest metal In at 2.98 Å", "moved_from_there_Å": 0.19, "spin_in_s,_p_and_d": {"r²SCAN": "0.063 0.085 0.011", "LAK": "0.066 0.085 0.010", "HSE06": "0.064 0.088 0.013"}, "isotropic_coupling_MHz": {"r²SCAN": 1205, "LAK": 1260, "HSE06": 1198}, "principal_values_MHz": {"r²SCAN": [1145, 1149, 1320], "LAK": [1195, 1198, 1386], "HSE06": [1136, 1139, 1318]}}, {"nucleus": "¹⁷O of atom 176", "neighbours_(and_how_many_O_each_metal_has)": "Ga at 1.80 Å (3 O), In at 2.20 Å (6 O), In at 2.22 Å (6 O)", "from_the_defect_Å": 2.91, "in_the_perfect_film": "Ga at 1.81 Å (4 O), In at 2.17 Å (6 O), In at 2.19 Å (6 O)", "moved_from_there_Å": 0.15, "spin_in_s,_p_and_d": {"r²SCAN": "0.006 0.106 0.000", "LAK": "0.006 0.111 0.000", "HSE06": "0.006 0.103 0.000"}, "isotropic_coupling_MHz": {"r²SCAN": -50.4, "LAK": -55.4, "HSE06": -47.4}, "principal_values_MHz": {"r²SCAN": [-29.3, -30.0, -91.9], "LAK": [-34.8, -35.5, -96.0], "HSE06": [-26.4, -27.2, -88.6]}}, {"nucleus": "¹¹⁵In of atom 5", "neighbours": "O at 2.14, 2.19, 2.21, 2.25 and 2.34 Å; nearest metal Ga at 3.04 Å", "from_the_defect_Å": 2.11, "in_the_perfect_film": "O at 2.10, 2.13, 2.19, 2.24, 2.29 and 2.60 Å; nearest metal In at 3.16 Å", "moved_from_there_Å": 0.27, "spin_in_s,_p_and_d": {"r²SCAN": "0.041 0.036 0.010", "LAK": "0.042 0.041 0.009", "HSE06": "0.049 0.039 0.010"}, "isotropic_coupling_MHz": {"r²SCAN": 1213, "LAK": 1133, "HSE06": 1343}, "principal_values_MHz": {"r²SCAN": [1168, 1170, 1302], "LAK": [1083, 1085, 1230], "HSE06": [1293, 1295, 1442]}}, {"nucleus": "¹⁷O of atom 100", "neighbours_(and_how_many_O_each_metal_has)": "In at 2.12 Å (5 O), In at 2.21 Å (5 O), In at 2.34 Å (5 O), In at 2.36 Å (6 O)", "from_the_defect_Å": 3.26, "in_the_perfect_film": "In at 2.11 Å (5 O), In at 2.16 Å (5 O), In at 2.28 Å (6 O), In at 2.60 Å (6 O)", "moved_from_there_Å": 0.04, "spin_in_s,_p_and_d": {"r²SCAN": "0.005 0.049 0.000", "LAK": "0.005 0.050 0.000", "HSE06": "0.005 0.048 0.000"}, "isotropic_coupling_MHz": {"r²SCAN": -43.9, "LAK": -45.1, "HSE06": -45.6}, "principal_values_MHz": {"r²SCAN": [-34.4, -34.7, -62.7], "LAK": [-36.0, -36.2, -63.1], "HSE06": [-36.1, -36.4, -64.4]}}, {"nucleus": "¹¹⁵In of atom 18", "neighbours": "O at 2.10, 2.14, 2.16, 2.20, 2.38 and 2.47 Å; nearest metal In at 3.17 Å", "from_the_defect_Å": 4.55, "in_the_perfect_film": "O at 2.12, 2.16, 2.17, 2.17, 2.36 and 2.45 Å; nearest metal In at 3.14 Å", "moved_from_there_Å": 0.08, "spin_in_s,_p_and_d": {"r²SCAN": "0.003 0.001 0.001", "LAK": "0.002 0.001 0.001", "HSE06": "0.002 0.001 0.001"}, "isotropic_coupling_MHz": {"r²SCAN": 76.8, "LAK": 58.7, "HSE06": 65.8}, "principal_values_MHz": {"r²SCAN": [74.2, 74.5, 81.6], "LAK": [55.9, 56.4, 63.7], "HSE06": [63.1, 63.3, 70.9]}}, {"nucleus": "¹¹⁵In of atom 43", "neighbours": "O at 2.06, 2.13, 2.16, 2.20, 2.30 and 2.32 Å; nearest metal Ga at 3.04 Å", "from_the_defect_Å": 4.37, "in_the_perfect_film": "O at 2.05, 2.12, 2.14, 2.19, 2.25 and 2.34 Å; nearest metal Ga at 2.98 Å", "moved_from_there_Å": 0.06, "spin_in_s,_p_and_d": {"r²SCAN": "0.003 0.000 0.000", "LAK": "0.002 0.000 0.000", "HSE06": "0.003 0.000 0.000"}, "isotropic_coupling_MHz": {"r²SCAN": 82.5, "LAK": 64.8, "HSE06": 72.4}, "principal_values_MHz": {"r²SCAN": [81.6, 82.1, 83.7], "LAK": [63.9, 64.7, 66.0], "HSE06": [71.4, 71.8, 73.9]}}], "ESR_pattern's_standard_deviation_mT": {"whole": {"r²SCAN": 134.7, "LAK": 127.5, "HSE06": 146.8}, "without_the_nucleus_that_adds_most": {"r²SCAN": 51.0, "LAK": 52.0, "HSE06": 50.1}}, "run_times": ["r²SCAN single point with spin, and hyperfine couplings, in VASP (179 atoms): 1,950 s on 16 vCPUs (AMD EPYC).", "LAK single point with spin, and hyperfine couplings, in VASP (179 atoms): 3,407 s on 16 vCPUs (AMD EPYC).", "HSE06 single point with spin, and hyperfine couplings, in VASP (179 atoms): 3,163 s on 32 vCPUs (Intel Xeon)."]}